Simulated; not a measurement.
{"formula": "Sc3IrCu2", "space_group": "P-3m1", "property": "plasma frequency and Fermi velocity", "method": {"name": "r²SCAN", "program": "The DFT code and BoltzTraP2 26.3.1", "known_error": "In our tests on 28 metals, its plasma frequencies missed the measured ones by 13% in the median and were mostly too high, most of all in the magnets Fe and FeSn, at 1.7 and 2.6 times the measured."}, "notes": ["BoltzTraP2 interpolated the bands from 2234 irreducible k-points. The sums over the Fermi surface are at 300 K, without spin–orbit coupling. The plasma frequency is Drude's, unscreened. All electrons are taken to have one mean free path λ, which isn't calculated. Correlations that make electrons heavier are left out."], "structure": {"cell": {"a": 4.561, "c": 11.196}, "sites": [["Sc", "2c", 0, 0, 0.2476], ["Sc", "2d", "1/3", "2/3", 0.0833], ["Sc", "2d", "1/3", "2/3", 0.586], ["Ir", "2d", "1/3", "2/3", 0.8338], ["Cu", "1a", 0, 0, 0], ["Cu", "1b", 0, 0, 0.5], ["Cu", "2d", "1/3", "2/3", 0.3335]], "relaxed_in": "r²SCAN", "starting_structure": "a calculated one from the Alexandria database"}, "values": {"plasma_frequency_eV": 4.11, "rms_fermi_velocity_1e5_m_per_s": 4.24, "resistivity_times_mean_free_path_1e-16_ohm_m2": 12.9, "lowest_plasma_frequency_eV": 3.84, "highest_plasma_frequency_eV": 4.24, "resistivity_times_mean_free_path_along_best_axis_1e-16_ohm_m2": 12.0, "resistivity_times_mean_free_path_along_worst_axis_1e-16_ohm_m2": 14.9}, "ground_state": {"method": "r²SCAN", "program": "dft", "energy_above_hull_meV_per_atom": 0, "magnetic_order": "none"}, "notes_on_the_results": {"notes": ["The plasma frequency is 4.24 eV in the ab plane and 3.84 along c, with a root mean square of 4.11. On their own k-mesh, these sums have 0.61 states per eV and atom at the Fermi level.", "The resistivity times λ is 12.0 × 10⁻¹⁶ Ω m² in the ab plane and 14.9 along c, with a harmonic mean of 12.9."]}, "run_times": {"this_property": ["r²SCAN single point with band energies (12 atoms, 243 k-points, bands at 54 k-points): 25 s on 4 vCPUs (AMD EPYC).", "r²SCAN single point with band energies, 10 runs (12 atoms, 243 k-points): from 12 s (bands at 119 k-points) to 33 s (bands at 846 k-points) on 16 vCPUs (AMD EPYC), summing to 4.0 min.", "BoltzTraP2, band interpolation and Boltzmann transport, 5 runs (12 atoms, 6 bands): from 4 s (54 irreducible k-points) to 37 s (2,234 irreducible k-points) on 4 vCPUs (AMD EPYC), summing to 59 s.", "Together these used 70 vCPU-minutes."]}}